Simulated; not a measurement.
{"series": "Ions by the loss of NH2 from BH₃₋ₙ(NH2)ₙ, in the gas", "what_changes": "the number of H ligands that NH2 replaces, n", "about": "These values are gathered from the members' own records, and the series may have further members that aren't given here. A pair of members is compared in the methods that have both. The methods disagree on it if two put it in opposite orders, each by more than any stated margin, and it's otherwise too close to tell if one is within that margin. Signs are counted likewise. A percentage is null where the mean size is within the margin. Agreement between methods doesn't show that they're right.", "quantities": [{"quantity": "the threshold at 0 K of dissociative attachment, with the electron on what is lost, in eV"}, {"quantity": "the threshold at 0 K of dissociative ionisation, in eV", "methods_and_checks": ["A threshold is the least energy that an electron has to bring for the parts at rest, with no barrier or resonance calculated, and a negative one means that the step gives out energy. Single points in PySCF, in a triple-zeta basis with diffuse functions (quadruple zeta for CCSD(T)), on ωB97X-D3(BJ) structures, with a shared spin–orbit shift and, unless the value is vertical, zero-point energy. A member may never have been made. Each ion has the lowest form that any start reached. Other isomers weren't searched for, and may lie lower. The check that follows covers only the members that are marked as within it. On 16 measured thresholds of dissociative ionisation (of halomethanes, three hydrides and three carbonyls), ωB97M-V is off by a mean of 0.25 eV (2.1%), which passes the limit of 3% that was set beforehand, as do its trends."], "members": [{"member": "e⁻ + BH2(NH2) → BH2⁺ + NH2 + 2 e⁻", "ωB97M-V": 14.27, "PBE0-D3(BJ)": 14.38, "r²SCAN-D4": 14.33, "B2GP-PLYP-D3(BJ)": 14.17, "CCSD(T)": 14.22}, {"member": "e⁻ + BH(NH2)2 → BH(NH2)⁺ + NH2 + 2 e⁻", "ωB97M-V": 12.36, "PBE0-D3(BJ)": 12.43, "r²SCAN-D4": 12.32, "B2GP-PLYP-D3(BJ)": 12.33, "CCSD(T)": 12.39}, {"member": "e⁻ + B(NH2)3 → B(NH2)2⁺ + NH2 + 2 e⁻", "ωB97M-V": 11.07, "PBE0-D3(BJ)": 11.08, "r²SCAN-D4": 10.96, "B2GP-PLYP-D3(BJ)": 11.06, "CCSD(T)": 11.16}], "agreement": {"margin": 0.05, "all methods": {"on_each_member's_sign": {"agree": 3, "disagree": 0}, "on_each_pair's_order": {"agree": 3, "disagree": 0}}, "PBE0-D3(BJ) against ωB97M-V": {"on_each_member's_sign": {"agree": 3, "disagree": 0}, "on_each_pair's_order": {"agree": 3, "disagree": 0}, "mean_difference": 0.0633, "mean_absolute_difference_as_percent_of_the_mean_size": 0.5, "mean_absolute_difference_in_changes_between_members_as_percent_of_their_mean_size": 3.1}, "r²SCAN-D4 against ωB97M-V": {"on_each_member's_sign": {"agree": 3, "disagree": 0}, "on_each_pair's_order": {"agree": 3, "disagree": 0}, "mean_difference": -0.03, "mean_absolute_difference_as_percent_of_the_mean_size": 0.6, "mean_absolute_difference_in_changes_between_members_as_percent_of_their_mean_size": 5.3}, "B2GP-PLYP-D3(BJ) against ωB97M-V": {"on_each_member's_sign": {"agree": 3, "disagree": 0}, "on_each_pair's_order": {"agree": 3, "disagree": 0}, "mean_difference": -0.0467, "mean_absolute_difference_as_percent_of_the_mean_size": 0.4, "mean_absolute_difference_in_changes_between_members_as_percent_of_their_mean_size": 2.8}, "CCSD(T) against ωB97M-V": {"on_each_member's_sign": {"agree": 3, "disagree": 0}, "on_each_pair's_order": {"agree": 3, "disagree": 0}, "mean_difference": 0.0233, "mean_absolute_difference_as_percent_of_the_mean_size": 0.5, "mean_absolute_difference_in_changes_between_members_as_percent_of_their_mean_size": 4.4}}}, {"quantity": "the threshold at 0 K of dissociative attachment, with the electron on what remains, in eV"}]}